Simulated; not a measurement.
{"formula": "NbB", "space_group": "Cmcm", "property": "relaxed structure and ground state", "method": {"name": "MS2", "program": "VASP 6.6.1", "in_general": "The crystal is relaxed with density functional theory in VASP, a plane-wave PAW code, using MS2, a meta-GGA functional, with spin. DFT starts from a learned potential's guess (PET-MAD or PET-OMat) where that lies near the starting structure, and from the starting structure too where the guess goes far. A few collinear magnetic orders are tried wherever a moment survives, and the relaxation keeps the starting symmetry unless such an order lowers it. All this is at 0 K, for perfectly ordered crystals, without zero-point energy, spin–orbit coupling, a Hubbard U or long-range dispersion forces. VASP gives the energies, forces and stresses, and our own optimiser moves the atoms and the cell, with the stress corrected for the finite cutoff. In our tests, runs on one structure settled in states up to 0.17 eV per atom apart, and volumes were up to 8% too small."}, "values": {"volume_Å3_per_atom": 11.32, "density_g_per_cm3": 7.61, "formation_energy_eV_per_atom": -0.774, "band_gap_eV": 0.0, "magnetic_order": "none"}, "structure": {"cell": {"a": 3.301, "b": 8.708, "c": 3.15}, "sites": [["Nb", "4c", 0, 0.1456, 0.25], ["B", "4c", 0, 0.4421, 0.25]], "relaxed_in": "MS2", "starting_structure": "a measured one from the Crystallography Open Database", "before_relaxation": {"space_group": "Cmcm", "cell": {"a": 3.298, "b": 8.724, "c": 3.166}, "sites": [["Nb", "4c", 0, 0.146, 0.25], ["B", "4c", 0, 0.444, 0.25]]}}, "measured": ["Measured at an unlisted temperature: a = 3.298 Å, b = 8.724 Å and c = 3.166 Å (Acta Chemica Scandinavica, 1950; COD 1511254). The relaxed volume is 0.6% smaller. In the measured cell, the relaxed fractional coordinates put every atom within 0.02 Å of its measured place."], "notes_on_the_results": {"notes": ["Relaxed NbB: space group Cmcm, 4 atoms in the primitive cell, 11.32 Å³ per atom, 7.61 g/cm³", "Neighbours: Nb has 7 B (4 at 2.41, 2 at 2.42 and 1 at 2.58 Å) and 10 Nb at 2.92 to 3.30 Å. B has 2 B at 1.87 Å (115° apart) and 7 Nb (4 at 2.41, 2 at 2.42 and 1 at 2.58 Å).", "Formation energy: −0.774 eV per atom, from bcc Nb (space group Im-3m) and α-rhombohedral B (space group R-3m).", "Magnetism: no moments. No lower state came from starting with parallel spins.", "Band gap (MS2): none, so it is a metal. Its electrons could fill whole bands, but these overlap the next by at least 1.81 eV. The density of states at the Fermi level, averaged over about 0.1 eV, is 0.24 per eV per atom."]}, "run_times": {"this_calculation": ["VASP, MS2 single point, 3 runs (4 atoms, light settings): from 30 s (120 k-points, spin-polarised) to 89 s (480 k-points, spin-polarised) on 4 vCPUs (AMD EPYC), summing to 2.8 min.", "The learned potential PET-OMat, finite-difference Hessian to precondition DFT's relaxation, 2 runs (4 atoms): 5 to 12 s each on 4 vCPUs (AMD EPYC).", "VASP, MS2 relaxation (4 atoms, 400 k-points, 3 steps): 1.7 min on 4 vCPUs (AMD EPYC).", "VASP, MS2 relaxation (4 atoms, 2,304 k-points, 4 steps): 2.6 min on 16 vCPUs (AMD EPYC).", "VASP, MS2 single point with band energies (4 atoms, 972 k-points, bands at 375 k-points): 5.7 min on 4 vCPUs (AMD EPYC).", "Together these used 83 vCPU-minutes."]}}